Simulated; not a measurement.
{"formula": "MgCl2", "space_group": "R-3m", "property": "relaxed structure and formation energy", "method": {"name": "r²SCAN+rVV10", "program": "dft", "known_error": "On layered crystals in our tests, it missed measured formation enthalpies by 0.08 eV per atom and volumes by 1.9% on average. Its competing phases and elements may have used any of our builds. Put on one zero, their energies agreed within 0.13 meV per atom in nine of ten, but about one magnetic run in fifty ended in another state."}, "notes": ["A learned potential took the relaxation's first steps, and DFT finished it. No distortion of lower symmetry was looked for, except any that an order of spins or orbitals brings, so the crystal may be unstable against one.", "The hull is built from a list of measured and predicted phases of these elements, in the same method. Most of those were relaxed by a learned potential and then loosely by DFT, which in a few left the potential's cell as it was.", "The formation energy is relative to hcp Mg and Cl₂ molecules.", "The gap of a halide in r²SCAN+rVV10 is typically 25 to 35% too narrow, by our tests."], "values": {"formation_energy_eV_per_atom": -2.229, "energy_above_hull_meV_per_atom": 0, "cohesive_energy_eV_per_atom": 3.71, "band_gap_eV": 6.35, "gap_is_direct": true, "least_direct_gap_eV": 6.35, "density_g_per_cm3": 2.38, "volume_Å3_per_atom": 22.13, "magnetic_order": "none", "dimensions_of_bonding": 2, "is_polar": false, "nearest_neighbours_Å": {"Mg–Cl": 2.5}, "neighbours": {"Mg": "6 Cl at 2.50 Å [MgCl₆ octahedron]", "Cl": "3 Mg at 2.50 Å"}, "shortest_distances_of_other_pairs_Å": {"Mg–Mg": 3.62}, "lowest_mixture_of_other_formulas": [{"formula": "MgCl6", "space_group": "P-1", "share_of_atoms": 0.778, "formation_energy_eV_per_atom": -1.008, "structure_is_from": "OQMD"}, {"formula": "Mg", "share_of_atoms": 0.222}], "energy_above_that_mixture_meV_per_atom": -1445}, "measured": ["Measured: band gap 9.2 eV.", "Measured: cohesive energy 245.69 kcal/mol, or 3.5514 eV per atom (single crystal, 0 K).", "Measured: cohesive energy 245.69 kcal/mol (single crystal, 0 K).", "Measured: cohesive energy 1032.4 kJ/mol (298 K).", "Measured: density 2.32 g/cm³ (rhombohedral).", "Measured: density 2.33 g/cm³ (given as specific gravity).", "Measured: density 2.333 g/cm³ (chloromagnesite, 298 K, X-ray diffraction).", "Measured: formation enthalpy -641.7 kJ/mol (298 K, reviewed thermochemical data).", "Measured: formation enthalpy -641.32 kJ/mol (298.15 K).", "Measured: formation enthalpy -641.83 kJ/mol (298 K).", "Measured: volume 21.88 Å³/atom (diffraction)."], "structure": {"cell": {"a": 3.624, "c": 17.513}, "sites": [["Mg", "3a", 0, 0, 0], ["Cl", "6c", 0, 0, 0.2553]], "relaxed_in": "r²SCAN+rVV10", "before_relaxation": {"source": "a calculated one from the Materials Project", "space_group": "R-3m", "cell": {"a": 3.64, "c": 18.17}, "sites": [["Mg", "3a", 0, 0, 0], ["Cl", "6c", 0, 0, 0.2581]]}}, "notes_on_the_results": {"notes": ["Through its 6 Cl, Mg shares edges with 6 Mg.", "The strongest bonds, judged by their lengths, form layers, and the shortest contact between those is Cl–Cl at 3.74 Å.", "Another structure of this formula, a measured one (COD 8103685) in space group P-3m1, is level with the crystal, and has nearly the same volume.", "The relaxed crystal is itself among the listed phases, one from the Materials Project, and the Materials Project or the COD lists a sample in its space group.", "No moments survive from a start with parallel spins.", "The band gap is direct, at Γ."]}, "run_times": {"relaxation_and_ground_state": ["r²SCAN+rVV10 single point (3 atoms, 196 k-points, spin-polarised): 5 s on 4 vCPUs (AMD EPYC).", "r²SCAN+rVV10 relaxation, 2 runs (3 atoms): 6 s (196 k-points, 6 steps) and 6 s (700 k-points, 2 steps) on 4 vCPUs (AMD EPYC).", "r²SCAN+rVV10 single point with band energies, 2 runs (3 atoms, 196 k-points): 4 s (bands at 4 k-points) and 5 s (bands at 98 k-points) on 4 vCPUs (AMD EPYC).", "Together these used 1.7 vCPU-minutes."]}}